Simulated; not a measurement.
{"material": "ZrB₂ on AlN(0001)", "family": "contacts to nitride semiconductors", "design": {"semiconductor": "AlN", "face": "(0001)", "contact": "ZrB2"}, "name": "ZrB₂ on AlN(0001)", "semiconductor": "AlN", "semiconductor_face": "(0001)", "contact": "ZrB2", "contact_structure": "AlB₂ type", "contact_space_group": "P6/mmm", "spin": "none, so any magnetic order is left out", "terminating_element": null, "segregated_element": null, "method": "Periodic cells of alternating semiconductor and contact, each with two interfaces and its own orientation of the contact, which takes the strain. The learned potential PET-MAD chose each cell's endings and arrangement. Our DFT code then relaxed all but the semiconductor's middle in r²SCAN (PAW, 480 eV). A barrier joins r²SCAN's Fermi level to the bulk's HSE06 band edges through the electrostatic potential in that middle, with spin–orbit coupling in the valence edge. It is the named face's, and the interface energy is the mean of that face's and the opposite one's. The interface energy is against the bulk semiconductor and the strained contact, whose strain energy is the learned potential's, at the chemical potentials given, which are in the middle of any range that is left free, and against the pure element for any added atoms. That with no reservoir has each cell at the potentials that favour it least, of those that the two crystals allow. A relaxation has settled once its forces are under 0.12 eV/Å and the next step promises under 0.03 eV, or once they are under 0.35 eV/Å and two steps have gained under 0.03 eV.", "check_against_measurements": {"summary": "This method failed its comparison with measurements on such contacts. Against published electron barriers of 13 contacts on GaN and AlN, it was 1.16 eV off (root mean square), though studies of n-type and p-type layers differ by more than that among themselves. Within one study, the difference between two contacts was 1.00 eV off, which is worse than the 0.42 eV of predicting none. AlGaN₂, BN, most compounds and interface energies are unchecked. That comparison came before the search was made to favour stoichiometric faces, and a rerun of most of its cases was still worse than predicting none. The calculated gaps of GaN and AlN are 3.15 and 5.61 eV, against a measured 3.43 (Liu et al., MRS Proceedings) and 6.02 (Physical Review B 82, 075208, 2010). So these values are this method's, and aren't known to be a real contact's.", "properties": {}}, "notes": ["with one cell, the barrier is that of the arrangement found, and another search could give a different one", "on this polar face the barrier is rough, as the potential's slope in the semiconductor's middle is followed in a straight line to the face", "every interface is clean and at 0 K; the search lets the outer 3 to 4 Å of each crystal mix, which for a reactive metal can take up most or all of the contact, as that may be only 11 Å thick", "the search is short and can miss the lowest arrangement, and the barriers have no image lowering or band bending", "the k-mesh is shifted to leave out the zone's centre, so states at a band's very edge aren't sampled; a negative barrier means that the Fermi level lies in the band, and its size is rough", "VASP supplied the band edges' small steps from the k-mesh to the true extrema, and the spin–orbit shift", "in choosing the cells, any more or less N than a stoichiometric face has was priced at whichever end of the semiconductor's range of chemical potentials favours it least", "the search could add or remove outer atoms, so the element that meets the contact needn't be the one that usually ends this face"], "electron_barrier_eV": 3.5, "hole_barrier_eV": 2.11, "hse06_band_gap_eV": 5.61, "interface_energy_J_per_m2": 2.33, "interface_energy_with_no_reservoir_J_per_m2": 3.87, "values_are": "means over the cells", "cells_without_a_result": 0, "barrier_standard_error_eV": 0.27, "barrier_standard_error_is": "from the 0.27 eV by which such a contact's cells usually scatter", "chemical_potentials_against_the_elements_eV": {"Al": -1.63, "N": -1.63, "Zr": -1.6, "B": -0.8}, "cells": [{"contact_face": "(0001)", "contact_strains_percent": [-1.9, -1.9], "area_angstrom2": 25.1, "formula": "Al27B24N27Zr15", "electron_barrier_eV": 3.5, "hole_barrier_eV": 2.11, "interface_energy_J_per_m2": 2.33, "rough_electron_barrier_at_the_opposite_face_eV": 0.17, "k_mesh": [6, 6, 1], "largest_force_eV_per_angstrom": 0.029, "relaxation_settled": true, "thickest_mixed_layer_angstrom": 0.0, "contact_atoms": 39, "contact_atoms_over_3.6_angstrom_from_the_semiconductors": 30, "structure_from_the_learned_potential": {"lattice_angstrom": [[0.0, 5.38, 0.0], [-4.659, -2.69, 0.0], [1.554, -0.894, 39.119]], "species": ["B", "B", "B", "B", "B", "B", "Zr", "Zr", "Zr", "N", "N", "N", "Al", "Al", "Al", "N", "N", "N", "Al", "Al", "Al", "N", "N", "N", "Al", "Al", "Al", "N", "N", "N", "Al", "Al", "Al", "N", "N", "N", "Al", "Al", "Al", "N", "N", "N", "Al", "Al", "Al", "N", "N", "N", "Al", "Al", "Al", "N", "N", "N", "Al", "Al", "Al", "N", "N", "N", "Al", "Al", "Al", "Zr", "Zr", "Zr", "B", "B", "B", "B", "B", "B", "Zr", "Zr", "Zr", "B", "B", "B", "B", "B", "B", "Zr", "Zr", "Zr", "B", "B", "B", "B", "B", "B", "Zr", "Zr", "Zr"], "cartesian_positions_angstrom": [[-1.552, 4.481, -13.891], [-3.105, 1.791, -13.891], [-4.658, -0.898, -13.891], [-1.552, 2.687, -13.876], [-3.105, -0.002, -13.876], [-4.658, -2.692, -13.876], [0.002, 3.584, -12.166], [-1.551, 0.894, -12.166], [-3.104, -1.795, -12.166], [-3.105, -0.002, -10.372], [-4.658, -2.692, -10.372], [-1.552, 2.688, -10.372], [-4.657, -0.899, -9.655], [-1.552, -0.899, -9.655], [-3.104, 1.791, -9.655], [0.0, 1.792, -7.806], [-1.553, -0.898, -7.806], [-3.106, 1.792, -7.806], [-4.659, -2.691, -7.158], [-3.106, -0.001, -7.158], [-1.553, 2.689, -7.158], [-3.106, -0.001, -5.293], [-0.0, -0.001, -5.293], [-1.553, 2.689, -5.293], [-0.0, 1.793, -4.66], [-1.553, 4.482, -4.66], [-3.106, 1.792, -4.66], [0.0, 1.793, -2.781], [-1.553, 4.483, -2.781], [-3.106, 1.793, -2.781], [-3.106, 0.0, -2.193], [0.0, 0.0, -2.193], [-1.553, 2.69, -2.193], [-3.106, 0.0, -0.294], [0.0, 0.0, -0.294], [-1.553, 2.69, -0.294], [0.0, 1.793, 0.294], [-1.553, 4.483, 0.294], [-3.106, 1.793, 0.294], [0.0, 1.793, 2.193], [-1.553, 4.483, 2.193], [-3.106, 1.793, 2.193], [-3.106, 0.0, 2.781], [0.0, 0.0, 2.781], [-1.553, 2.69, 2.781], [-3.106, 0.0, 4.692], [0.0, 0.0, 4.692], [-1.553, 2.69, 4.692], [0.0, 1.794, 5.26], [-1.553, 4.484, 5.26], [-3.106, 1.794, 5.26], [-1.552, -0.895, 7.178], [-3.105, 1.794, 7.178], [0.0, 1.794, 7.178], [0.0, 0.002, 7.734], [-3.106, 0.002, 7.734], [-1.553, 2.691, 7.734], [-0.002, 0.0, 9.656], [-3.108, 0.0, 9.656], [-1.555, 2.69, 9.656], [-3.108, 1.794, 10.235], [-1.555, -0.896, 10.235], [-0.002, 1.794, 10.235], [-1.555, 2.687, 12.659], [-3.108, -0.003, 12.659], [-0.002, 5.377, 12.659], [-3.107, 3.582, 14.441], [-1.554, 0.893, 14.441], [-0.001, 3.582, 14.441], [-0.002, 1.789, 14.445], [-1.555, 4.478, 14.445], [-3.108, 1.789, 14.445], [-0.001, 5.376, 16.23], [-1.554, 2.686, 16.23], [-3.107, -0.003, 16.23], [-0.0, 3.584, 18.029], [-1.553, 0.894, 18.029], [-3.106, 3.584, 18.029], [-3.106, 1.79, 18.028], [-0.0, 1.79, 18.028], [-1.553, 4.48, 18.028], [0.0, 5.378, 19.831], [-1.553, 2.688, 19.831], [-3.106, -0.002, 19.831], [0.001, 3.585, 21.634], [-1.552, 0.895, 21.634], [-3.105, 3.585, 21.634], [-3.106, 1.791, 21.637], [0.0, 1.791, 21.637], [-1.552, 4.481, 21.637], [0.001, 5.379, 23.448], [-1.552, 2.689, 23.448], [-3.105, -0.0, 23.448]]}, "structure_relaxed_in_r2scan": {"lattice_angstrom": [[0.0, 5.38, 0.0], [-4.659, -2.69, 0.0], [1.552, -0.898, 39.143]], "species": ["B", "B", "B", "B", "B", "B", "Zr", "Zr", "Zr", "N", "N", "N", "Al", "Al", "Al", "N", "N", "N", "Al", "Al", "Al", "N", "N", "N", "Al", "Al", "Al", "N", "N", "N", "Al", "Al", "Al", "N", "N", "N", "Al", "Al", "Al", "N", "N", "N", "Al", "Al", "Al", "N", "N", "N", "Al", "Al", "Al", "N", "N", "N", "Al", "Al", "Al", "N", "N", "N", "Al", "Al", "Al", "Zr", "Zr", "Zr", "B", "B", "B", "B", "B", "B", "Zr", "Zr", "Zr", "B", "B", "B", "B", "B", "B", "Zr", "Zr", "Zr", "B", "B", "B", "B", "B", "B", "Zr", "Zr", "Zr"], "cartesian_positions_angstrom": [[-1.553, 4.482, -13.876], [-3.106, 1.793, -13.876], [-4.659, -0.897, -13.876], [-1.552, 2.689, -13.857], [-3.106, -0.001, -13.857], [-4.658, -2.69, -13.857], [-0.0, 3.586, -12.126], [-1.553, 0.896, -12.126], [-3.106, -1.794, -12.126], [-3.105, -0.001, -10.297], [-4.658, -2.691, -10.297], [-1.552, 2.689, -10.297], [-4.658, -0.897, -9.661], [-1.552, -0.897, -9.661], [-3.105, 1.792, -9.661], [0.0, 1.793, -7.776], [-1.553, -0.897, -7.776], [-3.106, 1.793, -7.776], [-4.659, -2.69, -7.169], [-3.106, -0.0, -7.169], [-1.553, 2.69, -7.169], [-3.106, -0.0, -5.281], [0.0, -0.0, -5.281], [-1.553, 2.69, -5.281], [-0.0, 1.793, -4.67], [-1.553, 4.483, -4.67], [-3.106, 1.793, -4.67], [0.0, 1.793, -2.781], [-1.553, 4.483, -2.781], [-3.106, 1.793, -2.781], [-3.106, 0.0, -2.193], [0.0, 0.0, -2.193], [-1.553, 2.69, -2.193], [-3.106, 0.0, -0.294], [0.0, 0.0, -0.294], [-1.553, 2.69, -0.294], [0.0, 1.793, 0.294], [-1.553, 4.483, 0.294], [-3.106, 1.793, 0.294], [0.0, 1.793, 2.193], [-1.553, 4.483, 2.193], [-3.106, 1.793, 2.193], [-3.106, 0.0, 2.781], [0.0, 0.0, 2.781], [-1.553, 2.69, 2.781], [-3.106, -0.0, 4.667], [-0.0, -0.0, 4.667], [-1.553, 2.689, 4.667], [0.0, 1.793, 5.277], [-1.553, 4.482, 5.277], [-3.106, 1.793, 5.277], [-1.553, -0.898, 7.164], [-3.106, 1.792, 7.164], [-0.0, 1.792, 7.164], [0.0, -0.001, 7.774], [-3.106, -0.001, 7.774], [-1.553, 2.689, 7.774], [0.0, -0.002, 9.66], [-3.106, -0.002, 9.66], [-1.553, 2.688, 9.66], [-3.106, 1.792, 10.292], [-1.553, -0.898, 10.292], [0.0, 1.792, 10.292], [-1.553, 2.688, 12.76], [-3.106, -0.002, 12.76], [-0.0, 5.378, 12.76], [-3.107, 3.585, 14.495], [-1.554, 0.895, 14.495], [-0.001, 3.585, 14.495], [-0.001, 1.792, 14.504], [-1.554, 4.482, 14.504], [-3.107, 1.792, 14.504], [-0.001, 5.378, 16.304], [-1.554, 2.688, 16.304], [-3.107, -0.002, 16.304], [-0.001, 3.585, 18.096], [-1.554, 0.895, 18.096], [-3.107, 3.585, 18.096], [-3.108, 1.792, 18.101], [-0.002, 1.792, 18.101], [-1.555, 4.482, 18.101], [-0.002, 5.378, 19.897], [-1.555, 2.689, 19.897], [-3.108, -0.001, 19.897], [-0.001, 3.585, 21.682], [-1.554, 0.895, 21.682], [-3.107, 3.585, 21.682], [-3.108, 1.792, 21.693], [-0.002, 1.792, 21.693], [-1.555, 4.482, 21.693], [-0.001, 5.378, 23.482], [-1.554, 2.688, 23.482], [-3.107, -0.002, 23.482]]}}], "notes_on_the_results": {"notes": ["the search could add or remove atoms at the chemical potentials given, as if from a reservoir, and the interface energy includes what that gained; had the two crystals been their only source, with pure elements left over, the same cells would give 3.87 J/m², or less if those elements reacted in turn"]}, "run_times": ["structure search with the learned potential PET-MAD, 2 runs (93 to 210 atoms): 539 to 1,037 s each on 16 vCPUs (AMD EPYC).", "r²SCAN relaxation in our DFT code (93 atoms): 144 s on 16 vCPUs (AMD EPYC).", "r²SCAN single point in our DFT code (93 atoms): 120 s on 16 vCPUs (AMD EPYC)."]}